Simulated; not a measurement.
{"formula": "CrCu4Sn", "space_group": "F-43m", "property": "optical response and colour of a metal", "method": {"name": "r²SCAN", "program": "dft", "known_error": "In our tests on 21 metals, its reflectance near 633 nm missed the measured one by 4 percentage points in the median, but by 19 to 28 in copper, TiN and AuAl₂, and in an earlier test by 38 in VN."}, "notes": ["The spectrum is that of independent particles, without local fields or spin–orbit coupling. The free electrons' damping isn't calculated, but taken as 0.1 eV. The transitions between bands are smeared by 0.1 eV, and their lifetimes, which would smooth peaks and dips, are left out.", "A reflectance is a flat surface's at normal incidence, and the colour is that of its mirror reflection in daylight. They and ε are means over polarisations. The film is free-standing and has that mean ε, and the sunlight is AM1.5G. The sphere is far smaller than the wavelength, and a value for a range is a mean over photon energy.", "r²SCAN puts the filled d bands of Cu too high, so any transitions from them begin too low, in a true metal by some tenths of an eV. These are the figures of the magnetic order that is given, and can change much with that order. The plasma energy and colour can be far off if the moments are false.", "The lowest plasmon is taken as the first energy at which ε₁ rises through zero with an ε₂ under 2, or under 5 if that zero is sharp. The strongest peak of energy loss can lie far higher. Over 8 eV ε₁ often grazes zero, so the plasmon can be many eV wide, and another zero could have counted. Its energy hasn't been tested against measurement.", "The remaining notes are on the crystal's structure and ground state.", "r²SCAN puts the magnetic metals Cr, Fe and Co too low in energy beside many of their compounds, so one that has been made can seem unstable, most of all where that element is among its competing phases. r²SCAN puts grey tin, the reference for Sn, about 0.1 eV per atom too far below white tin, the metal (against the real difference in Mehl et al., arXiv:2010.07168). So a metal's formation energy can be about 0.1 eV too high for each Sn atom, as our fit to measured intermetallics also finds, with a wide scatter. That changes its energy above the hull only where elemental Sn is a competing phase.", "r²SCAN can give a metal moments that are too large, or that the real one lacks, and can choose the wrong order."], "values": {"unscreened_plasma_energy_of_free_electrons_eV": 3.41, "lowest_plasmon_eV": 14.37, "interband_onset_eV": null, "reflectance_percent": {"450 nm": 60, "550 nm": 70, "633 nm": 68, "650 nm": 68}, "permittivity_at_633_nm": {"ε1": -11, "ε2": 37}, "interband_ε2": {"0.5 eV": 84, "0.75 eV": 36, "1 eV": 29, "1.25 eV": 21, "1.5 eV": 41, "2 eV": 36, "3 eV": 12, "5 eV": 8.1}, "plasmonic_quality_−ε1/ε2_at_633_nm": 0.29, "colour_CIELAB": {"L*": 87, "a*": -3, "b*": 7, "C*": 8}, "sunlight_absorbed_by_an_opaque_piece_percent": 37, "daylight_through_a_10_nm_film_percent": 15, "absorption_of_a_small_sphere_in_water_um2_per_um3": {"400 to 700 nm": 14, "700 to 1350 nm": 3.1}, "mean_interband_ε2_from_800_to_2500_nm": 35}, "structure": {"cell": {"a": 6.921}, "sites": [["Cr", "4a", 0, 0, 0], ["Cu", "16e", 0.6256, 0.6256, 0.6256], ["Sn", "4c", 0.25, 0.25, 0.25]], "relaxed_in": "r²SCAN", "starting_structure": "a calculated one from the Alexandria database"}, "ground_state": {"method": "r²SCAN", "program": "dft", "energy_above_hull_meV_per_atom": 34, "magnetic_order": "ferromagnetic"}, "notes_on_the_results": {"notes": ["The mean ε₁ first rises through zero at 0.89 eV, but with an ε₂ of 32 that is too damped to count as a plasmon. The lowest zero that is sharp, or has little loss, is the plasmon at 14.37 eV.", "Up to 8 eV, the mean ε₂ of the transitions between bands has local peaks of 69 at 1.6 eV and 8.3 at 4.9 eV. It is already over 1 at 0.3 eV, the lowest energy that is looked at, so no onset is given. A clear window, in which it stays under 1 just above the plasmon, is looked for only where the plasmon lies under 5 eV.", "Between 0.5 and 5 eV, a small sphere of it in water absorbs with its most prominent peak at 4.36 eV, where its cross-section for each volume is 66 μm² per μm³ and ε is −1.6 + 6.5i. The sphere's plasmon needs ε₁ near −3.5 and a small ε₂."]}, "run_times": {"this_property": ["r²SCAN single point with independent-particle optics (6 atoms, 10×10×10 k-mesh, 87 bands, k·p interpolation between the k-points, spin-polarised): 55 s on 4 vCPUs (AMD EPYC)."]}}